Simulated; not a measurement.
{"formula": "AcCmV2O8", "space_group": "I-4m2", "property": "relaxed structure and formation energy", "method": {"name": "r²SCAN", "program": "dft", "known_error": "On compounds of Pa to Cm in our tests, with or without rVV10, it missed over 50 measured formation enthalpies by 0.07 to 0.08 eV per atom and 147 volumes by 2.2% on average."}, "notes": ["DFT took every step of the relaxation. No distortion of lower symmetry was looked for, except any that an order of spins or orbitals brings, so the crystal may be unstable against one.", "The values with spin–orbit coupling rest on a further run, with no atom moved and the spins started along c. All the others leave it out. With Pa to Cm we haven't tested the coupling's effect on the formation energy against measurement, and it can differ much between functionals and between programs.", "The hull is built from a list of measured and predicted phases of these elements, in the same method. Most of those were relaxed by a learned potential and then loosely by DFT, which in a few left the potential's cell as it was.", "In our tests the cohesive energies of 22 transition metals missed by 0.4 eV per atom on average, and a compound carries its elements' errors in proportion.", "In our tests the cohesive energies of Th to Cm missed by up to 1 eV per atom.", "The density takes Cm's mass number as 247.", "A label such as V1 counts that element's sites, in the structure's order.", "Our list of phases has no other structure of this formula, so none was compared.", "Nearly all the compounds of Cm from which the hull is built are copies of like elements' compounds, so a missing competing phase is likelier than usual.", "The gap in r²SCAN is typically 20 to 30% too narrow, by our tests.", "With spin–orbit coupling a gap in r²SCAN is usually too narrow, so it needn't be nearer the real one than the gap without.", "r²SCAN can choose the wrong magnetic order, or give one to a crystal that really has none."], "caution": "Some of these results are doubtful; see the notes after them.", "structure": {"cell": {"a": 7.476, "c": 6.564}, "sites": [["Ac", "2a", 0, 0, 0], ["Cm", "2c", 0, 0.5, 0.25], ["V", "2b", 0, 0, 0.5], ["V", "2d", 0, 0.5, 0.75], ["O", "8i", 0.1816, 0, 0.6601], ["O", "8i", 0.3272, 0, 0.0794]], "relaxed_in": "r²SCAN", "before_relaxation": {"source": "a guess, made by putting other elements into another crystal's structure, with its cell estimated from like compounds, by learned potentials and a fit to DFT's volumes", "space_group": "I-4m2", "cell": {"a": 7.476, "c": 6.552}, "sites": [["Ac", "2a", 0, 0, 0], ["Cm", "2c", 0, 0.5, 0.25], ["V", "2b", 0, 0, 0.5], ["V", "2d", 0, 0.5, 0.75], ["O", "8i", 0.1839, 0, 0.6605], ["O", "8i", 0.3272, 0, 0.0757]]}}, "values": {"formation_energy_eV_per_atom": -3.213, "energy_above_hull_meV_per_atom": 19, "cohesive_energy_eV_per_atom": 6.49, "band_gap_eV": 2.9, "gap_is_direct": true, "least_direct_gap_eV": 2.9, "density_g_per_cm3": 6.37, "volume_Å3_per_atom": 15.29, "magnetic_order": "ferromagnetic", "kind_of_order_is_decided_in_this_method": false, "net_moment_μB_per_formula_unit": 7.0, "formation_energy_with_spin_orbit_eV_per_atom": -3.204, "band_gap_with_spin_orbit_eV": 2.36, "dimensions_of_bonding": 3, "is_polar": false, "nearest_neighbours_Å": {"V–O": 1.71, "Cm–O": 2.45, "Ac–O": 2.5}, "neighbours": {"Ac": "8 O (4 at 2.50 and 4 at 2.61 Å)", "Cm": "8 O (4 at 2.45 and 4 at 2.52 Å) [distorted CmO₈ triangular dodecahedron]", "V1": "4 O at 1.72 Å [VO₄ tetrahedron, angles 105 to 112°]", "V2": "4 O at 1.71 Å [VO₄ tetrahedron, angles 98 to 115°]", "O1": "1 V at 1.72 Å, 1 Cm at 2.45 Å and 1 Ac at 2.61 Å", "O2": "1 V at 1.71 Å, 1 Ac at 2.50 Å and 1 Cm at 2.52 Å"}, "shortest_distances_of_other_pairs_Å": {"Ac–V": 3.28, "Cm–V": 3.28}, "lowest_mixture_of_other_formulas": [{"formula": "AcVO4", "space_group": "I4_1/amd", "share_of_atoms": 0.5, "formation_energy_eV_per_atom": -3.292, "structure_is_by_analogy": true}, {"formula": "CmVO4", "space_group": "I4_1/amd", "share_of_atoms": 0.5, "formation_energy_eV_per_atom": -3.172, "structure_is_by_analogy": true}], "energy_above_that_mixture_meV_per_atom": 19}, "notes_on_the_results": {"notes": ["Another state ties with parallel spins, which are shown by convention.", "The lowest orders that were compared lie within 1 meV per magnetic atom of each other, so in this method the crystal would order only below about 10 K, if at all, unless other pairs of spins couple more strongly.", "Through its 8 O, Ac shares edges with 4 Cm and 2 V, and corners with 4 V. Through its 8 O, Cm shares edges with 4 Ac and 2 V, and corners with 4 V. Through its 4 O, V1 shares edges with 2 Ac, and corners with 4 Cm. Through its 4 O, V2 shares edges with 2 Cm, and corners with 4 Ac.", "The formation energy is relative to fcc Ac, antiferromagnetic distorted double hcp Cm, bcc V and O₂ molecules.", "The relaxed crystal is itself among the listed phases, one built by analogy with a form of GdYV₂O₈.", "Actinium and curium have no stable isotopes, so this crystal is radioactive.", "The magnetic order is undecided, since the lowest states are too close to rank with confidence.", "The gap depends on the order: in r²SCAN and on the same k-points, another state, with opposed spins and no net moment, has a gap that is 0.17 eV wider.", "The band gap is direct, at Γ. Both edges of the gap belong to the majority spin."]}, "run_times": {"relaxation_and_ground_state": ["r²SCAN single point, 8 runs (spin-polarised): from 17 s (12 atoms, 45 k-points) to 76 s (12 atoms, 256 k-points) on 4 vCPUs, summing to 5.6 min.", "r²SCAN single point, 2 runs (spin-polarised): 36 s (24 atoms, 128 k-points) and 2.3 min (48 atoms, 4×4×4 k-mesh) on 16 vCPUs (Intel Xeon).", "r²SCAN relaxation (12 atoms, 45 k-points, spin-polarised, 6 steps): 68 s on 4 vCPUs (Intel Xeon).", "r²SCAN single point with band energies (12 atoms, 256 k-points, bands at 60 k-points, spin-polarised): 21 s on 16 vCPUs (AMD EPYC).", "r²SCAN single point with band energies, 2 runs (12 atoms, spin-polarised): 36 s (32 k-points, bands at 9 k-points) and 93 s (256 k-points, bands at 3 k-points) on 4 vCPUs (Intel Xeon).", "r²SCAN+SOC single point with band energies (12 atoms, 32 k-points, bands at 9 k-points): 87 s on 4 vCPUs (Intel Xeon).", "r²SCAN+SOC single point with band energies (12 atoms, 32 k-points, with a search for the band edges over many further k-points): 3.3 min on 16 vCPUs (Intel Xeon).", "Together these used 2.4 vCPU-hours."]}}